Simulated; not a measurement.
{"formula": "Tl2RhW3O12", "space_group": "C2/m", "property": "band gap", "method": {"name": "HSE06, without phonons or spin–orbit coupling", "program": "dft", "known_error": "In our one test on a magnet of a 4d or 5d metal HSE06's gap was about 2 eV wider than the measured one, and in 44 magnetic insulators of 3d metals it missed by 0.7 eV on average."}, "notes": ["The least direct gap is taken within one spin.", "Spin–orbit coupling, which is left out, may narrow this gap.", "In our tests on 202 insulators with thallium, it took 0.15 eV off the gap in the median, and up to 1.0.", "HSE06's band edges were sought on its k-mesh, at points where the ground state's bands lie at or near their edges, and where its own levels pointed to a narrower gap. So a place that symmetry doesn't fix is usually taken from those bands, and is only rough.", "HSE06 with spin–orbit coupling isn't set up here for magnets.", "An atomic sphere holds only a third to three quarters of a 4d or 5d ion's spin.", "Coordinates of k are in the reciprocal axes of the conventional cell.", "The remaining notes are on the crystal's structure and ground state.", "Without a U, r²SCAN can turn an insulating oxide or halide with moments into a metal.", "The magnetic orders were compared without spin–orbit coupling, which is strong on Rh, and can change which is lowest.", "r²SCAN can give a metal moments that are too large, or that the real one lacks, and can choose the wrong order."], "caution": "Some of these results are doubtful; see the notes after them.", "structure": {"cell": {"a": 12.413, "b": 7.262, "c": 7.216, "beta": 124.54}, "sites": [["Tl", "4i", 0.3368, 0, 0.6064], ["Rh", "2a", 0, 0, 0], ["W", "2c", 0, 0, 0.5], ["W", "4e", 0.25, 0.25, 0], ["O", "4i", 0.0672, 0, 0.3249], ["O", "4i", 0.3105, 0, 0.0566], ["O", "8j", 0.1272, 0.184, 0.6905], ["O", "8j", 0.1288, 0.1884, 0.0671]], "relaxed_in": "r²SCAN", "starting_structure": "a calculated one from the Alexandria database"}, "values": {"band_gap_eV": 1.2, "gap_type": "indirect", "valence_top_at": "zone-boundary point k = (1, 0, −0.5)", "conduction_bottom_at": "Γ", "least_direct_gap_eV": 1.54, "least_direct_gap_at": "near k = (0.89, 0.27, −0.5)", "band_gap_with_spin_orbit_eV": null, "sizes_of_the_largest_moments_within_atomic_spheres_μB": {"Rh": 0.54}}, "ground_state": {"method": "r²SCAN", "program": "dft", "energy_above_hull_meV_per_atom": 70, "band_gap_eV": 0.0, "band_gap_with_spin_orbit_eV": 0.0, "magnetic_order": "ferromagnetic", "kind_of_order_is_decided_in_this_method": false}, "notes_on_the_results": {"notes": ["Both edges belong to the minority spin.", "HSE06 can hold up moments and open a false gap in a compound of a 4d or 5d metal that is really a metal, as many ruthenates and molybdates are.", "The structure was relaxed as a metal's, since r²SCAN leaves it no gap.", "The remaining notes are on the crystal's structure and ground state.", "The crystal's relaxation began in space group R-3m with 18 atoms in the primitive cell, and didn't keep that symmetry.", "The magnetic order is undecided, since the lowest states are too close to rank with confidence."]}, "run_times": {"this_property": ["HSE06 single point with band energies, 2 runs (18 atoms, 60 k-points, bands at 8 k-points, spin-polarised): 2.5 to 2.9 min each on 16 vCPUs (Intel Xeon)."]}}